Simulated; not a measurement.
{"molecule": "HfCl3(NEtMe)", "what": "The cross section and rate for the ionisation of trichloro(ethylmethylamido)hafnium by electrons, with its polarisability, in the gas", "formula": "C3H8Cl3HfN", "ligands": {"NEtMe": "ethylmethylamido"}, "about": "Each species is calculated as one molecule in vacuum, in its lowest form found. Molecules are chosen to fill series, and some have never been made.", "series": ["The ions of MCl3(NEtMe), in the gas", "The ions of HfCl3X, in the gas", "The ions of HfClₙ(NEtMe), in the gas", "The ions of HfCl₄₋ₙ(NEtMe)ₙ, in the gas"], "method": {"structure": "The lowest form found of the neutral, a singlet, from starts that the learned potential OrbMol-v2 proposed. It was relaxed in ωB97X-D3(BJ), in PySCF.", "cross_section": "The binary-encounter-Bethe (BEB) model of Kim and Rudd (Phys. Rev. A 50, 3954), a formula with no fitted constant, on the binding and kinetic energies of Hartree–Fock orbitals from PySCF 2.15.1. Those are in def2-TZVP. The level with the largest share (99%) of the orbital that ωB97X-D3(BJ)'s ion lacks is moved to ωB97M-V's vertical ionisation energy, as is any that lies above that, and the others keep Hartree–Fock's energies, which are often too deep. The rates depend strongly on those levels, so they're rougher than the peak. It's the total over all the ions that a collision gives, but leaves out excitation followed by autoionisation. Orbitals of like energies are listed together. Atoms beyond Ne have that basis uncontracted, and SBKJC core potentials, after Huo and Kim (Chem. Phys. Lett. 319, 576). Ionisation from those cores is left out.", "on_G₀W₀'s_levels": "The same sum, on ωB97X-D3(BJ)'s orbitals in that basis, with their binding energies from PySCF's G₀W₀ (density-fitted, by analytic continuation), and with no level moved. Each estimates a band of the photoelectron spectrum, without spin–orbit coupling, though beyond about 20 eV a real band often breaks up into satellites. Levels that DFT puts deeper than 40 eV only keep DFT's energies, and are marked so. A level's make-up is Löwdin's, in the free atoms' orbitals.", "dipole_and_polarisability": "ωB97M-V without its VV10 term, in PySCF, with all electrons in x2c-TZVPPall and diffuse functions. The polarisability is the electronic part alone, from the dipole in small static fields."}, "checks_against_measurements": ["On 1 measured peak cross section of a transition metal's compound, BEB on Hartree–Fock's levels is off by 0.30 Å² (2.0%), but that is too few to judge. BEB on G₀W₀'s levels is off by 9.7%.", "The rates, and the cross sections away from the peak, aren't checked.", "On 23 measured first photoelectron bands of transition metals' compounds (mostly closed shells), G₀W₀ is off by a mean of 0.25 eV (2.6%) and at most 0.7 eV, which passes the limit of 5% that was set beforehand. Their deeper levels aren't checked.", "On 16 measured polarisabilities (of hydrides, halides, three metallocenes and OsO4), ωB97M-V is off by a mean of 0.31 Å³ (3.6%), which passes the limit of 6% that was set beforehand, as do its trends. It had no case like this one, so this counts as unchecked."], "vertical_ionisation_energy_eV": {"ωB97M-V": 9.04, "PBE0-D3(BJ)": 8.87, "r²SCAN-D4": 8.74, "B2GP-PLYP-D3(BJ)": 9.08}, "Hartree–Fock_orbitals_[binding_eV,kinetic_eV,electrons]": [[10.4, 40.0, 2, "moved to the ionisation energy"], [12.4, 23.4, 2], [12.5, 28.2, 2], [12.8, 23.2, 2], [12.9, 26.8, 2], [13.3, 22.5, 4], [13.4, 29.2, 2], [13.9, 26.0, 4], [14.0, 29.7, 2], [14.6, 25.5, 2], [14.7, 29.7, 2], [15.4, 28.6, 2], [15.9, 31.4, 2], [16.8, 31.4, 2], [17.8, 29.4, 2], [18.3, 27.2, 2], [22.2, 37.7, 2], [25.2, 37.4, 2], [28.0, 37.6, 2], [29.2, 15.7, 6], [32.9, 46.6, 2], [46.6, 42.9, 6], [83.2, 33.1, 2], [306.5, 436.0, 6], [423.5, 601.9, 2]], "BEB_cross_section_Å²": {"10 eV": 0.139, "12 eV": 0.439, "15 eV": 2.25, "20 eV": 7.44, "30 eV": 14.7, "50 eV": 20.8, "70 eV": 22.2, "100 eV": 21.6, "200 eV": 17.1, "500 eV": 10.0, "1000 eV": 6.06}, "its_peak": {"eV": 74, "Å²": 22.2}, "BEB_rate_coefficient_for_Maxwellian_electrons_m³_per_s": {"kT = 2 eV": {"value": 3.8e-16, "with_the_methods'_highest_and_lowest_ionisation_energies": [3.8e-16, 4.3e-16]}, "kT = 3 eV": {"value": 3.5e-15, "with_the_methods'_highest_and_lowest_ionisation_energies": [3.5e-15, 3.7e-15]}, "kT = 5 eV": {"value": 2.6e-14, "with_the_methods'_highest_and_lowest_ionisation_energies": [2.6e-14, 2.6e-14]}, "kT = 10 eV": {"value": 1.4e-13, "with_the_methods'_highest_and_lowest_ionisation_energies": [1.4e-13, 1.5e-13]}}, "on_G₀W₀'s_levels": {"G₀W₀_levels_[binding_eV,kinetic_eV,electrons,make-up]": [[9.4, 40.9, 2, "59% N 2p"], [11.6, 23.7, 2, "99% Cl 3p"], [11.6, 30.1, 2, "66% Cl 3p"], [11.9, 23.5, 2, "92% Cl 3p"], [12.0, 27.6, 2, "74% Cl 3p"], [12.4, 24.8, 6, "72% Cl 3p"], [12.9, 25.9, 4, "79% Cl 3p"], [13.2, 30.7, 2, "39% C 2p, 32% H 1s"], [13.6, 26.7, 2, "48% Cl 3p, 27% C 2p"], [13.7, 29.2, 2, "36% C 2p, 28% Cl 3p"], [14.5, 29.5, 2, "62% C 2p, 32% H 1s"], [14.8, 31.6, 2, "53% C 2p, 26% H 1s"], [15.5, 32.0, 2, "53% C 2p, 21% N 2p"], [16.4, 30.5, 2, "51% C 2p, 23% N 2p"], [16.9, 27.3, 2, "52% C 2p, 23% H 1s"], [19.9, 38.6, 2, "32% H 1s, 26% C 2p"], [22.4, 38.5, 2, "38% C 2s, 30% H 1s"], [24.4, 15.7, 6, "89% Cl 3s"], [24.5, 38.7, 2, "52% C 2s, 26% H 1s"], [28.0, 47.2, 2, "40% N 2s, 28% C 2s"], [42.2, 42.9, 6, "97% Hf 5p", "DFT's"], [74.4, 33.6, 2, "98% Hf 5s", "DFT's"], [280.6, 435.5, 6, "99% C 1s", "DFT's"], [392.5, 601.4, 2, "100% N 1s", "DFT's"]], "BEB_cross_section_Å²": {"10 eV": 0.0788, "12 eV": 0.443, "15 eV": 3.41, "20 eV": 9.42, "30 eV": 17.6, "50 eV": 24.0, "70 eV": 25.2, "100 eV": 24.4, "200 eV": 19.0, "500 eV": 11.0, "1000 eV": 6.65}, "its_peak": {"eV": 71, "Å²": 25.2}, "BEB_rate_coefficient_for_Maxwellian_electrons_m³_per_s": {"kT = 2 eV": 4.9e-16, "kT = 3 eV": 4.6e-15, "kT = 5 eV": 3.2e-14, "kT = 10 eV": 1.7e-13}, "agreement": "Its first level, at 9.39 eV, is 4% above ωB97M-V's vertical ionisation energy. Its peak is 14% above that on Hartree–Fock's levels, and its rate at kT = 3 eV is 31% above theirs."}, "in_ωB97M-V": {"dipole_moment_D": 3.52, "mean_polarisability_Å³": 18.9}, "atoms_in_ωB97X-D3(BJ)_Å": "Hf 0.000 0.000 0.000; Cl 2.140 -0.109 0.968; Cl -0.632 2.239 -0.345; Cl -0.127 -1.265 -1.961; C -2.560 0.759 2.772; C -1.260 0.015 2.487; N -1.286 -0.796 1.267; C -2.162 -1.951 1.283; H -2.825 1.407 1.923; H -2.455 1.388 3.670; H -3.391 0.059 2.949; H -0.441 0.762 2.395; H -0.965 -0.618 3.345; H -1.924 -2.613 2.135; H -3.224 -1.661 1.358; H -2.035 -2.526 0.355", "run_times": ["ωB97X-D3(BJ) relaxations of a neutral species, with its vibrations, and its single points in four functionals and with spin–orbit coupling, and its ions at that structure, its Hartree–Fock orbitals and its dipole in small fields, in PySCF (16 atoms): 1,148 s on 8 vCPUs (AMD EPYC).", "ωB97X-D3(BJ) single points of a neutral and its cation, with the neutral's Hartree–Fock orbitals and G0W0 levels, in PySCF (16 atoms): 241 s on 8 vCPUs (AMD EPYC)."]}